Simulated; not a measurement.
{"material": "amorphous SiO₂/largely crystalline HfO₂ with an oxide layer of 50% Sc and 50% Zr", "family": "dipole layers between amorphous silica and largely crystalline hafnia", "design": {"dopant": "Sc", "codopant": "Zr", "share": 50}, "added_cations_1e14_per_cm2": {"Sc": 3.63, "Zr": 3.63}, "method": "Learned potentials made this structure. NEP89 quenched the two films, and PET-MAD relaxed them, and then, with every mass set to 25 u, melted the middle of the stack at 5000 K, held it at 3200 K for 4.5 ps, cooled it to 1400 K in 9 ps and then to 100 K, and relaxed it. r²SCAN at 500 eV (PAW, Γ point, dipole correction) then relaxed it for up to 12 steps, towards 0.12 eV/Å. Atoms tagged 0 stayed where the potentials put them, and those tagged 2 moved as one body. The undoped stacks' and crystalline oxides' values were calculated beforehand in the DFT code, with the same PAW files. A threshold shift is the vacuum step of a blank, which is the same stack with a layer of HfO₂, less this stack's.", "check_against_measurements": "This method missed its check: for six elements, differences between mean shifts were 0.32 V off, where 0.25 was allowed and predicting no change gives 0.44. That supports a large change's direction, and not its size. The other quantities are unchecked. Measured with Sc alone, in other stacks: −0.05 V for a whole film of its oxide, with fixed charge taken out (Adachi et al., ECS Transactions 11(4), 157, 2007). No measured shift was compared for Zr.", "limits": "There is no silicon channel, gate metal or fixed charge, and the layer was put at the interface by hand. The potentials have no explicit long-range electrostatics. PET-MAD's energies favour large dipoles more than r²SCAN's do, so it probably exaggerates differences between layers. The slab's free faces can set its gap. The melt's height is fixed by an assumed volume for each oxide, which the added thickness mostly repeats.", "note": "This is one small glass. Its step scatters from glass to glass by 0.6 to 1.2 V, depending on the layer, so only the mean of many is a prediction. A state's shares are as the DFT code divides it among the atoms, and another division would give other shares.", "zero_of_the_shifts": "The blank only adds HfO₂ to HfO₂, which should shift nothing, yet its vacuum step lies 0.26 ± 0.05 V from that of the stack with no layer, for an unknown cause. So the zero of these shifts is unsure by about that much, and those from the blank were mostly more negative than the measured ones. This layer's mean shift is negative from the blank and positive from the stack with no layer, so the calculation doesn't show which way it moves a threshold.", "threshold_shift_of_all_cells_V": {"mean": -0.01, "standard_error": 0.059, "cells": 127, "mean_from_the_stack_with_no_layer": 0.251}, "r2SCAN": {"vacuum_step_hafnia_less_silica_eV": -1.549, "slab_gap_eV": 4.043, "highest_filled_state_shares": {"O": 0.95, "Si": 0.02, "Hf": 0.01, "Sc": 0.01, "Zr": 0.01}, "lowest_empty_state_shares": {"O": 0.34, "Si": 0.01, "Hf": 0.1, "Sc": 0.06, "Zr": 0.5}, "threshold_shift_V": -0.305, "largest_force_left_eV_per_angstrom": 0.427, "dopants": {"Sc": {"effective_coordination_number": 4.92, "oxygen_bond_angstrom": 2.1, "share_of_its_oxygens_on_Si": 0.39, "share_of_its_oxygens_on_Hf": 0.39}, "Zr": {"effective_coordination_number": 4.57, "oxygen_bond_angstrom": 2.048, "share_of_its_oxygens_on_Si": 0.22, "share_of_its_oxygens_on_Hf": 0.56}}, "Si_O_Si_bridges": 44, "oxygens_on_one_Si": 8, "O_O_bonds": 0}, "structure_from_the_learned_potentials": {"cell_angstrom": [10.5, 10.5, 29.0], "elements": "O O O O O O O O O O Si O O Si O Si O Si Si Si O O Si O Si Si O O O O O O O O O Si Si Si Si O O O O Si Si Si Si O O O O O O Si O Si Si Si O Si Si O O O Si O O O O O O O Hf O O Hf O O O Hf Hf O Hf O Hf Hf Hf Hf O Hf O O Hf O O O Hf Hf Hf O O O O O O O O O O O O Hf Hf O Hf Hf O O O Hf O O Hf O O O O O Hf O O O O O O Hf O O Hf O O O O Hf Sc Zr Zr O Sc O O O Sc O O O O O O O O Sc Zr O O Zr", "tags": "0000001010011001100101110011100000010111111100110101001010111010101111111112112222111122112121221122222111122212112212111111212121221221221122221111111111111111111111", "positions_angstrom": [[5.554, 1.892, 6.294], [6.562, 4.452, 5.785], [10.26, 9.547, 7.731], [0.335, 1.472, 8.85], [4.855, 10.169, 7.658], [3.696, 0.195, 5.317], [7.812, 5.186, 12.597], [0.95, 10.071, 5.404], [1.423, 8.32, 12.418], [6.982, 8.707, 7.759], [5.445, 3.518, 6.588], [6.441, 9.538, 17.995], [4.523, 1.587, 11.804], [2.313, 3.588, 6.221], [0.058, 5.784, 7.997], [3.845, 7.166, 9.93], [1.573, 5.707, 11.856], [0.138, 5.9, 6.382], [1.889, 1.726, 8.453], [4.782, 9.139, 13.921], [4.656, 7.613, 8.563], [3.684, 5.502, 9.813], [0.864, 6.831, 12.793], [8.425, 4.053, 9.321], [2.177, 0.62, 5.778], [10.296, 10.442, 9.06], [9.368, 1.553, 12.297], [4.608, 7.556, 14.213], [5.998, 9.728, 14.849], [8.821, 9.131, 5.7], [3.919, 3.954, 6.13], [5.776, 3.847, 8.178], [0.394, 7.495, 6.032], [2.238, 0.575, 7.386], [6.264, 9.827, 5.518], [6.532, 9.076, 11.531], [7.304, 8.705, 6.146], [3.012, 1.585, 11.233], [9.75, 5.075, 9.387], [9.745, 6.927, 12.79], [8.866, 0.363, 9.816], [6.338, 5.489, 10.214], [2.78, 8.335, 10.197], [1.096, 4.124, 11.698], [7.601, 5.665, 6.228], [6.919, 4.729, 8.982], [8.287, 0.995, 11.235], [7.032, 2.11, 11.03], [7.612, 5.646, 7.85], [0.326, 4.183, 10.251], [9.173, 5.46, 5.781], [2.382, 0.159, 11.729], [2.057, 3.175, 7.769], [10.387, 9.056, 6.188], [0.59, 9.597, 10.177], [5.102, 0.3, 6.174], [4.907, 5.352, 10.953], [5.566, 8.991, 8.524], [0.366, 3.81, 13.101], [1.819, 9.247, 11.145], [5.814, 2.54, 12.028], [7.103, 7.134, 5.691], [4.664, 6.923, 11.377], [1.957, 2.213, 5.355], [8.459, 6.47, 11.85], [1.336, 4.87, 5.871], [5.973, 9.339, 10.03], [7.37, 7.697, 11.762], [2.252, 2.96, 11.631], [9.182, 6.269, 10.374], [2.974, 1.539, 9.621], [7.55, 10.244, 11.974], [4.923, 2.824, 17.661], [8.346, 8.579, 16.136], [8.414, 4.537, 19.788], [1.293, 7.301, 22.15], [6.776, 1.645, 17.879], [8.295, 7.091, 20.004], [8.293, 5.935, 23.626], [10.043, 4.636, 23.255], [4.795, 2.052, 22.153], [4.795, 5.932, 23.622], [10.04, 5.786, 19.5], [8.245, 1.875, 19.994], [1.258, 3.157, 18.19], [8.256, 8.461, 18.251], [6.541, 9.884, 23.252], [6.546, 4.639, 23.253], [4.482, 7.693, 16.607], [6.493, 0.422, 19.506], [6.542, 8.412, 21.86], [1.452, 3.651, 16.21], [1.292, 2.05, 22.154], [1.161, 6.999, 20.05], [1.292, 8.741, 23.675], [8.291, 0.682, 23.63], [4.826, 8.281, 18.458], [10.064, 0.538, 19.545], [10.041, 9.886, 23.253], [3.044, 3.161, 21.869], [10.043, 3.162, 21.867], [8.29, 8.741, 23.672], [4.796, 3.492, 23.679], [1.326, 9.035, 16.137], [1.316, 1.811, 20.014], [4.885, 6.69, 19.97], [6.3, 4.12, 18.542], [4.79, 0.682, 23.625], [10.043, 8.411, 21.863], [3.043, 8.413, 21.863], [3.221, 9.77, 17.761], [8.292, 7.3, 22.148], [2.894, 5.72, 19.581], [9.956, 7.299, 18.114], [4.792, 7.3, 22.148], [3.044, 4.636, 23.255], [1.206, 4.533, 19.657], [1.294, 5.931, 23.623], [8.318, 9.854, 19.747], [6.717, 5.762, 19.571], [4.725, 9.769, 19.903], [1.578, 6.473, 16.829], [1.256, 8.273, 18.08], [6.359, 3.287, 16.043], [8.294, 3.493, 23.68], [9.18, 3.949, 15.084], [10.04, 5.883, 21.667], [3.485, 4.209, 18.348], [8.293, 2.049, 22.155], [4.761, 1.815, 19.624], [1.292, 3.49, 23.683], [3.036, 0.634, 21.668], [3.364, 9.726, 14.518], [3.043, 5.885, 21.669], [10.039, 0.634, 21.67], [3.01, 0.456, 19.484], [4.793, 8.74, 23.676], [6.54, 0.634, 21.669], [8.223, 3.121, 18.352], [1.244, 9.788, 19.539], [1.29, 0.681, 23.627], [6.545, 5.884, 21.665], [6.546, 3.163, 21.866], [3.042, 9.887, 23.253], [2.835, 7.599, 15.382], [2.666, 0.394, 16.053], [7.333, 4.373, 14.445], [8.562, 0.977, 15.233], [6.321, 7.761, 15.735], [6.666, 7.066, 18.007], [1.318, 6.507, 14.33], [6.385, 2.496, 13.557], [6.448, 1.304, 15.324], [2.996, 7.447, 18.654], [9.886, 9.902, 17.762], [9.932, 4.576, 17.718], [5.096, 4.043, 11.86], [0.817, 0.935, 15.172], [6.979, 6.047, 15.226], [5.173, 9.35, 12.386], [2.631, 1.692, 17.809], [10.033, 2.25, 14.022], [9.774, 10.014, 15.786], [10.019, 2.03, 18.124], [4.485, 1.448, 16.09], [0.382, 5.159, 15.811]]}, "structure_after_r2SCAN": {"cell_angstrom": [10.5, 10.5, 29.0], "elements": "O O O O O O O O O O Si O O Si O Si O Si Si Si O O Si O Si Si O O O O O O O O O Si Si Si Si O O O O Si Si Si Si O O O O O O Si O Si Si Si O Si Si O O O Si O O O O O O O Hf O O Hf O O O Hf Hf O Hf O Hf Hf Hf Hf O Hf O O Hf O O O Hf Hf Hf O O O O O O O O O O O O Hf Hf O Hf Hf O O O Hf O O Hf O O O O O Hf O O O O O O Hf O O Hf O O O O Hf Sc Zr Zr O Sc O O O Sc O O O O O O O O Sc Zr O O Zr", "tags": "0000001010011001100101110011100000010111111100110101001010111010101111111112112222111122112121221122222111122212112212111111212121221221221122221111111111111111111111", "positions_angstrom": [[5.554, 1.892, 6.294], [6.562, 4.452, 5.785], [10.26, 9.547, 7.731], [0.335, 1.472, 8.85], [4.855, 10.169, 7.658], [3.696, 0.195, 5.317], [7.821, 5.27, 12.419], [0.95, 10.071, 5.404], [1.458, 8.35, 12.443], [6.982, 8.707, 7.759], [5.445, 3.518, 6.588], [5.999, 9.596, 17.755], [4.475, 1.607, 11.818], [2.313, 3.588, 6.221], [0.058, 5.784, 7.997], [3.807, 7.216, 9.914], [1.575, 5.763, 11.833], [0.138, 5.9, 6.382], [1.889, 1.726, 8.453], [4.6, 9.446, 13.83], [4.656, 7.613, 8.563], [3.617, 5.558, 9.781], [0.842, 6.866, 12.764], [8.417, 4.078, 9.356], [2.177, 0.62, 5.778], [10.296, 10.442, 9.06], [9.327, 1.683, 12.163], [4.37, 7.868, 14.123], [5.706, 10.004, 14.867], [8.821, 9.131, 5.7], [3.919, 3.954, 6.13], [5.776, 3.847, 8.178], [0.394, 7.495, 6.032], [2.238, 0.575, 7.386], [6.264, 9.827, 5.518], [6.525, 9.165, 11.504], [7.304, 8.705, 6.146], [2.991, 1.614, 11.19], [9.736, 5.118, 9.359], [9.734, 7.016, 12.695], [8.834, 0.397, 9.753], [6.294, 5.541, 10.159], [2.751, 8.394, 10.17], [1.117, 4.172, 11.64], [7.601, 5.665, 6.228], [6.919, 4.729, 8.982], [8.248, 1.066, 11.148], [6.954, 2.148, 10.986], [7.612, 5.646, 7.85], [0.319, 4.248, 10.224], [9.173, 5.46, 5.781], [2.326, 0.206, 11.688], [2.057, 3.175, 7.769], [10.387, 9.056, 6.188], [0.515, 9.579, 10.215], [5.102, 0.3, 6.174], [4.859, 5.401, 10.883], [5.566, 8.991, 8.524], [0.441, 3.822, 13.044], [1.788, 9.277, 11.142], [5.741, 2.594, 11.98], [7.103, 7.134, 5.691], [4.632, 6.961, 11.353], [1.957, 2.213, 5.355], [8.459, 6.576, 11.733], [1.336, 4.87, 5.871], [5.959, 9.4, 10.01], [7.356, 7.783, 11.71], [2.281, 3.026, 11.52], [9.177, 6.371, 10.271], [3.005, 1.522, 9.587], [7.566, 10.312, 11.94], [4.226, 2.883, 17.727], [7.923, 8.658, 15.851], [7.841, 4.653, 19.357], [0.722, 7.418, 21.856], [6.136, 1.707, 17.635], [7.75, 7.198, 19.72], [7.721, 6.053, 23.331], [9.472, 4.753, 22.96], [4.224, 2.169, 21.858], [4.224, 6.05, 23.328], [9.498, 5.851, 19.212], [7.676, 1.95, 19.696], [0.755, 3.262, 18.1], [7.784, 8.532, 17.99], [5.97, 10.002, 22.958], [5.974, 4.757, 22.958], [3.994, 7.477, 16.48], [6.041, 0.485, 19.274], [5.97, 8.53, 21.566], [1.172, 3.622, 16.075], [0.721, 2.168, 21.86], [0.526, 7.179, 19.756], [0.72, 8.858, 23.381], [7.72, 0.8, 23.335], [4.353, 8.418, 18.172], [9.518, 0.668, 19.26], [9.47, 10.004, 22.958], [2.472, 3.279, 21.574], [9.472, 3.28, 21.572], [7.718, 8.859, 23.378], [4.225, 3.61, 23.385], [0.931, 9.022, 15.933], [0.741, 1.929, 19.754], [4.317, 6.77, 19.59], [5.657, 4.231, 18.217], [4.218, 0.8, 23.33], [9.472, 8.529, 21.568], [2.472, 8.531, 21.568], [3.116, 10.054, 17.33], [7.721, 7.418, 21.853], [2.265, 6.028, 19.129], [9.397, 7.284, 17.743], [4.221, 7.418, 21.854], [2.473, 4.753, 22.96], [0.679, 4.693, 19.508], [0.722, 6.049, 23.329], [7.836, 9.933, 19.488], [6.158, 5.852, 19.252], [4.276, 9.867, 19.687], [1.288, 6.414, 17.128], [0.625, 8.374, 17.854], [7.018, 3.326, 15.984], [7.722, 3.61, 23.385], [9.163, 4.211, 14.762], [9.469, 6.001, 21.373], [2.866, 4.294, 18.245], [7.722, 2.167, 21.86], [4.21, 1.914, 19.548], [0.721, 3.607, 23.388], [2.464, 0.752, 21.374], [3.145, 10.031, 14.33], [2.472, 6.002, 21.374], [9.467, 0.751, 21.375], [2.54, 0.42, 19.252], [4.221, 8.858, 23.382], [5.969, 0.752, 21.374], [7.676, 3.21, 17.923], [0.745, 9.96, 19.216], [0.718, 0.799, 23.332], [5.973, 6.002, 21.371], [5.974, 3.28, 21.571], [2.47, 10.005, 22.959], [2.576, 7.901, 15.183], [2.44, 0.754, 15.812], [7.265, 4.486, 14.213], [8.325, 1.056, 15.022], [5.943, 7.744, 15.558], [6.244, 7.116, 17.674], [1.216, 6.55, 14.334], [6.259, 2.665, 13.525], [6.249, 1.489, 15.354], [2.443, 8.027, 18.663], [9.433, 9.919, 17.521], [9.594, 4.612, 17.471], [5.034, 4.085, 11.774], [0.54, 0.974, 14.984], [6.569, 6.073, 14.948], [5.166, 9.488, 12.337], [2.214, 1.792, 17.698], [9.918, 2.357, 13.919], [9.416, 10.028, 15.518], [9.477, 2.109, 17.837], [4.108, 2.007, 15.852], [0.194, 5.188, 15.709]]}, "run_times": ["melt and quench of 2 cells with the learned potential PET-MAD, 64 runs (166 atoms): 2,042 to 5,586 s each on 4 vCPUs (AMD EPYC, Intel Xeon).", "r²SCAN relaxation, 128 runs (166 atoms): 121 to 901 s each on 16 vCPUs (AMD EPYC, Intel Xeon).", "HSE06 single point, 4 runs (166 atoms): 577 to 1,641 s each on 16 vCPUs (AMD EPYC, Intel Xeon)."]}